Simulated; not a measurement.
{"material": "amorphous SiO₂/largely crystalline HfO₂ with an oxide layer of 75% Tl and 25% Al", "family": "dipole layers between amorphous silica and largely crystalline hafnia", "design": {"dopant": "Al", "codopant": "Tl", "share": 75}, "added_cations_1e14_per_cm2": {"Al": 1.81, "Tl": 5.44}, "method": "Learned potentials made this structure. NEP89 quenched the two films, and PET-MAD relaxed them, and then, with every mass set to 25 u, melted the middle of the stack at 5000 K, held it at 3200 K for 4.5 ps, cooled it to 1400 K in 9 ps and then to 100 K, and relaxed it. r²SCAN in our DFT code at 500 eV (PAW, Γ point, dipole correction) then relaxed it for up to 12 steps, towards 0.12 eV/Å. Atoms tagged 0 stayed where the potentials put them, and those tagged 2 moved as one body. The undoped stacks' and crystalline oxides' values were calculated beforehand in our DFT code, with the same PAW files. A threshold shift is the vacuum step of a blank, which is the same stack with a layer of HfO₂, less this stack's.", "check_against_measurements": {"summary": "This method missed its check against measured shifts twice. At first, against the stack with no layer, only three of La, Al, Y, Mg and Sc had the right sign, where four were asked. The blank was brought in after that, and Ti, Ta, Sr and three lanthanides were tried, the last with Y standing in for them in the melt. Differences between layers were then 0.32 V off (root mean square), where 0.25 was allowed and predicting no change gives 0.44. Against the blank, ten of the 11 shifts were too negative, and two of the three measured as positive weren't reproduced. The most negative shift was about twice the largest reported for it, and for the four new elements with negative measured shifts, differences were no better than predicting none. So the check supports a large change's direction, and not its size. Most measured doses are unknown, and two values are inferred from abstracts. The other elements, and the gap, thickness and energy, are unchecked.", "properties": {"threshold shift": {"bar": "missed, with differences between layers 0.32 V off, where 0.25 was allowed and predicting no change gives 0.44, and two of three measured positive shifts not reproduced", "least_change_taken_as_resolved": "0.75 V"}}}, "limits": "There is no silicon channel, gate metal or fixed charge, and the layer was put at the interface by hand. The potentials have no explicit long-range electrostatics. PET-MAD's energies favour large dipoles more than r²SCAN's do, so it probably exaggerates differences between layers. The slab's free faces can set its gap. The melt's height is fixed by an assumed volume for each oxide, which the added thickness mostly repeats.", "zero_of_the_shifts": "The blank only adds HfO₂ to HfO₂, which should shift nothing, yet its vacuum step lies 0.26 ± 0.05 V from that of the stack with no layer, for an unknown cause. So the zero of these shifts is unsure by about that much, and those from the blank were mostly more negative than the measured ones.", "cells": 123, "threshold_shift_V": {"mean": -1.077, "standard_error": 0.091}, "added_thickness_angstrom": {"mean": 2.556, "standard_error": 0.031}, "slab_gap_r2SCAN_plus_HSE06_opening_eV": {"mean": 3.914, "standard_error": 0.052}, "energy_per_cation_from_crystalline_oxide_eV": {"mean": -0.474, "standard_error": 0.034}, "single_cells_shifts_V": [-0.92, -1.52, -2.58, -2.2, -1.5, 0.48, -2.63, -0.78, -0.31, -1.14, -0.85, -0.73, -1.71, -0.14, -0.21, -3.05, -4.2, 1.73, -0.31, 0.18, 0.65, -0.43, -0.89, 0.3, -2.91, -1.44, -1.5, -0.97, -0.37, -1.15, -1.29, -1.11, -0.38, -1.53, -1.19, -0.49, -2.25, -2.44, -1.32, -3.32, -0.41, -0.61, 0.93, -1.21, -0.01, -1.06, -1.44, -1.49, -1.58, -0.66, -0.14, -0.27, -0.8, -2.63, -0.33, -2.58, -1.9, -1.94, -1.7, -1.53, -0.34, -1.8, -1.61, -0.89, -4.18, -1.44, -1.65, -2.75, -0.07, 0.77, -1.86, -0.1, -1.58, -0.64, -1.2, -1.15, -0.91, -1.32, 0.28, -0.93, -2.19, -1.41, -1.14, -2.11, -0.33, -0.6, -1.76, -2.01, -1.06, -0.12, 0.24, -0.33, -1.73, -1.75, -1.17, -2.35, -0.52, -1.59, -0.4, -1.91, 1.42, -0.66, -1.24, -0.27, -0.65, -1.36, -0.24, -1.62, -0.56, 0.4, -2.23, 0.02, -2.07, -0.14, -0.86, -0.75, -0.77, 0.5, -1.6, -1.15, -1.15, -0.5, -1.69], "report": "Means over 123 cells, each ± its standard error. Learned potentials melted, quenched and relaxed them, and r²SCAN relaxed their middles further.\nLeft out: 5 because an atom of the melt reached an outer face.\nThreshold shift from the blank: −1.08 ± 0.09 V. Single cells scatter by 1.01 V, with quartiles of −1.64, −1.14 and −0.38 V.\nThat is a dipole of −0.39 ± 0.03 D for each added cation, counted positive where the hafnia's side is positive.\nFrom the stack with no layer, the shift would be −0.82 ± 0.09 V. The check against measurements didn't settle which zero is better.\nFormal ionic charges on the same atoms, with no electronic screening, would give −3.61 ± 0.40 V from the blank.\nIn 4 of the cells, HSE06 at fixed atoms moves the shift by −0.09 ± 0.02 V. That isn't included.\nMeasured with Al alone, in other stacks: +40 mV for each 10¹⁴/cm² (Suarez-Segovia et al., IEEE Electron Device Letters), and +0.12 V for 0.56 nm of its oxide (Zheng et al., IEEE Transactions on Electron Devices, 2022).\nNo measured shift was compared for Tl.\nAl: effective coordination number 4.1, with Al–O bonds of 1.79 Å. Of its oxygens, 27% also bind Si and 72% Hf. Its depths have a standard deviation of 1.9 Å.\nTl: effective coordination number 3.5, with Tl–O bonds of 2.63 Å. Of its oxygens, 49% also bind Si and 60% Hf. Its depths have a standard deviation of 1.8 Å.\nAgainst the stack with no layer, Si–O–Si bridges change by +0.8 ± 0.2 a cell, and oxygens on just one Si by −1.5 ± 0.3. Against the blank, whose HfO₂ itself opens about two bridges, they change by +2.8 ± 0.2 and −5.6 ± 0.3.\nThickness added to the stack with no layer: +2.56 ± 0.03 Å. The melt was held 2.40 Å taller, by an assumed 33.0 Å³ for each added cation with its oxygen, so this thickness mostly repeats an input.\nGap of the whole slab: 3.91 ± 0.05 eV, against 5.10 in the blank. It is r²SCAN's mean of 3.19 eV, plus the 0.72 eV that HSE06 adds in 4 of the cells.\nIn r²SCAN the highest filled state lies 67% on O, 28% on Tl, with 13% in the two unmelted outer layers. In r²SCAN the lowest empty state lies 48% on Tl, 37% on O, 10% on Hf, 5% on Si, with 14% in the two unmelted outer layers. A state's shares are as our DFT code divides it among the atoms, and another division would give other shares.\nEnergy to take in a cation from Al₂O₃ (space group 167, relaxed in r²SCAN in VASP) and Tl₂O (space group 166, at its PBEsol structure): −0.47 ± 0.03 eV. It includes what the fast quench leaves in the glass.\nr²SCAN's root mean square force on the melted atoms was 0.25 eV/Å before it relaxed them. The largest force left in a cell has a median of 0.10 eV/Å, and is at most 2.19.", "run_times": ["melt and quench of 2 cells with the learned potential PET-MAD, 64 runs (158 atoms): 2,006 to 5,754 s each on 4 vCPUs (AMD EPYC, Intel Xeon).", "r²SCAN relaxation in our DFT code, 123 runs (158 atoms): 98 to 1,261 s each on 16 vCPUs (AMD EPYC, Intel Xeon).", "HSE06 single point in our DFT code, 4 runs (158 atoms): 378 to 661 s each on 16 vCPUs (AMD EPYC, Intel Xeon)."]}